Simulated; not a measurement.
{"formula": "K2Pu2O7", "space_group": "P2_1/m", "property": "relaxed structure and formation energy", "method": {"name": "r²SCAN+U (U = 1 eV on Pu)", "program": "dft", "known_error": "On 18 oxides and halides of Np and Pu in our tests, each left out of the fit of its elements' energies, it missed measured formation enthalpies by 0.04 eV per atom on average, but, partly against estimated enthalpies, it put some halides 0.05 to 0.27 too low."}, "notes": ["DFT took every step of the relaxation. No distortion of lower symmetry was looked for, except any that an order of spins or orbitals brings, so the crystal may be unstable against one.", "The values with spin–orbit coupling rest on a further run, with no atom moved and the spins started along c. All the others leave it out.", "The hull is built from a list of measured and predicted phases of these elements, in the same method. Most of those were relaxed by a learned potential and then loosely by DFT, which in a few left the potential's cell as it was.", "The energies of the metals with a U, and of O₂, F₂ and Cl₂, each have a shift that is fitted to measured formation enthalpies.", "The density takes Pu's mass number as 244.", "A label such as K1 counts that element's sites, in the structure's order.", "The formation energy is relative to bcc K, Pu's fitted energy and O₂'s fitted energy.", "The moments on plutonium are the spins alone, without the orbital moment, which opposes the spin and is usually as large or larger. The real moments on plutonium, and their order, may be quite different, or they may vanish.", "Plutonium has no stable isotope, so this crystal is radioactive.", "The formation energy isn't corrected for spin–orbit coupling.", "In our tests on NpO₂ and PuO₂, the gap in r²SCAN+U was 0.9 to 1.4 eV too narrow (against the measured gaps in McCleskey et al., J. Appl. Phys. 113, 013515, 2013).", "r²SCAN+U can choose the wrong magnetic order, or give one to a crystal that really has none."], "caution": "Some of these results are doubtful; see the notes after them.", "structure": {"cell": {"a": 6.869, "b": 7.894, "c": 6.911, "beta": 110.01}, "sites": [["K", "2a", 0, 0, 0], ["K", "2e", 0.0052, 0.25, 0.4639], ["Pu", "2d", 0.5, 0, 0.5], ["Pu", "2e", 0.4835, 0.25, 0.9585], ["O", "2e", 0.2039, 0.25, 0.8692], ["O", "2e", 0.4422, 0.25, 0.6036], ["O", "2e", 0.7636, 0.25, 0.0509], ["O", "4f", 0.2181, 0.5292, 0.4049], ["O", "4f", 0.4816, 0.0467, 0.1793]], "relaxed_in": "r²SCAN+U (U = 1 eV on Pu)", "before_relaxation": {"source": "a guess, made by putting other elements into another crystal's structure, and relaxing or resizing it with learned potentials", "space_group": "P2_1", "cell": {"a": 6.88, "b": 7.931, "c": 7.009, "beta": 109.48}, "sites": [["K", "2a", 0.0193, 0, 0.0025], ["K", "2a", 0.4738, 0.7676, 0.9964], ["Pu", "2a", 0.0331, 0.2586, 0.5088], ["Pu", "2a", 0.4774, 0.5078, 0.4935], ["O", "2a", 0.0604, 0.7447, 0.7694], ["O", "2a", 0.1234, 0.2653, 0.7873], ["O", "2a", 0.1466, 0.5289, 0.478], ["O", "2a", 0.235, 0.9035, 0.4969], ["O", "2a", 0.3753, 0.2503, 0.5249], ["O", "2a", 0.3856, 0.499, 0.2139], ["O", "2a", 0.4317, 0.0264, 0.2274]]}}, "values": {"formation_energy_eV_per_atom": -2.584, "energy_above_hull_meV_per_atom": 14, "band_gap_eV": 0.85, "gap_is_direct": true, "least_direct_gap_eV": 0.85, "density_g_per_cm3": 6.4, "volume_Å3_per_atom": 16.0, "magnetic_order": "ferromagnetic", "kind_of_order_is_decided_in_this_method": false, "net_moment_μB_per_formula_unit": 4.0, "band_gap_with_spin_orbit_eV": 0.81, "dimensions_of_bonding": 3, "is_polar": false, "nearest_neighbours_Å": {"Pu–O": 1.8, "K–O": 2.65}, "neighbours": {"K1": "8 O (6 at 2.65 to 2.75 and 2 at 3.13 Å)", "K2": "7 O at 2.66 to 2.82 Å", "Pu1": "6 O (2 at 1.83, 2 at 2.18 and 2 at 2.21 Å, the nearest two 180° apart) [PuO₆ octahedron, uneven bonds, angles 77 to 103°]", "Pu2": "7 O (2 at 1.80 to 1.81 and 5 at 2.22 to 2.57 Å, the nearest two 179° apart)", "O1, O3 and O4": "1 Pu at 1.80 to 1.83 Å and 3 K at 2.65 to 2.77 Å", "O2": "3 Pu (2 at 2.18 and 1 at 2.37 Å) and 1 K at 2.82 Å", "O5": "3 Pu (1 at 2.21, 1 at 2.22 and 1 at 2.57 Å, the nearest two 143° apart) and 1 K at 3.13 Å"}, "shortest_distances_of_other_pairs_Å": {"K–K": 3.75, "Pu–Pu": 3.77, "K–Pu": 3.85}, "lowest_mixture_of_other_formulas": [{"formula": "K5Pu3O12", "space_group": "P-62m", "share_of_atoms": 0.727, "formation_energy_eV_per_atom": -2.423, "structure_is_from": "Alexandria"}, {"formula": "PuO2", "space_group": "Fm-3m", "share_of_atoms": 0.218, "formation_energy_eV_per_atom": -3.613, "structure_is_from": "the Materials Project"}, {"formula": "O2", "share_of_atoms": 0.054}], "energy_above_that_mixture_meV_per_atom": -34, "lower_form_from_a_second_start": {"space_group": "P2_1/m", "cell": {"a": 6.848, "b": 8.205, "c": 6.707, "beta": 108.26}, "sites": [["K", "2a", 0, 0, 0], ["K", "2e", 0.0077, 0.25, 0.467], ["Pu", "2d", 0.5, 0, 0.5], ["Pu", "2e", 0.4914, 0.25, 0.9549], ["O", "2e", 0.2106, 0.25, 0.8727], ["O", "2e", 0.4599, 0.25, 0.5808], ["O", "2e", 0.773, 0.25, 0.0495], ["O", "4f", 0.2195, 0.5237, 0.4177], ["O", "4f", 0.4838, 0.0354, 0.1967]]}}, "notes_on_the_results": {"notes": ["Another state ties with parallel spins, which are shown by convention.", "A second start reached a lower form with another magnetic state, so the kind of order isn't decided.", "The crystal's relaxation began in space group P2_1 with 22 atoms in the primitive cell, and ended within 0.03 Å of the higher symmetry of space group P2_1/m.", "Through its 6 O, Pu1 shares edges with 2 Pu, and corners with 4 Pu (Pu–O–Pu 130 to 143°). Through its 7 O, Pu2 shares edges with 4 Pu, and corners with 2 Pu. That count leaves out K.", "Started from a learned potential's guess instead, DFT relaxes the crystal into another form, with space group P2_1/m and 16.27 Å³ per atom, which is 16 meV per atom lower. That form is antiferromagnetic, with moments of up to 2.47 μB within atomic spheres.", "Neighbours in that form: K1 has 8 O (6 at 2.66 to 2.79 and 2 at 3.17 Å). K2 has 7 O at 2.64 to 2.95 Å. Pu1 has 6 O (2 at 1.84, 2 at 2.02 and 2 at 2.16 Å) [PuO₆ octahedron, uneven bonds, angles 82 to 98°]. Pu2 has 7 O (2 at 1.83 and 5 at 2.40 to 2.58 Å, the nearest two 177° apart). O1, O3 and O4 have 1 Pu at 1.83 to 1.84 Å and 3 K at 2.64 to 2.79 Å. O2 has 3 Pu (2 at 2.16 and 1 at 2.45 Å, the nearest two 143° apart) and 1 K at 2.95 Å. O5 has 3 Pu (1 at 2.02, 1 at 2.40 and 1 at 2.58 Å) and 1 K at 3.17 Å. The shortest Pu–Pu distance is 3.69 Å, K–K 3.73 Å and K–Pu 3.86 Å.", "The other values and the later notes are of the crystal, and not of that form.", "The crystal lies 14 meV per atom above another structure of this formula, one built by analogy with a form of K₂U₂O₇, in space group P-1. That structure has a formation energy of −2.598 eV per atom and 16.4 Å³ per atom, and is listed with 22 atoms in its primitive cell. On its own mesh of k-points, that structure's gap is 1.1 eV in r²SCAN+U (a full calculation may find another magnetic order, and a gap that differs by about 1 eV).", "The magnetic order is undecided, since the lowest states are too close to rank with confidence.", "Occupations of the f shells' natural orbitals, out of 1 for each spin, with U = 1 eV on Pu: Pu2, majority 0.99, 0.98, 0.64, 0.32, 0.31, 0.17, 0.16 and minority 0.53, 0.22 × 2, 0.14, 0.09, 0.06, 0.02; Pu1, majority 0.99, 0.98, 0.62, 0.32, 0.31, 0.18, 0.17 and minority 0.50, 0.23 × 2, 0.15, 0.12, 0.07, 0.01. These 5f orbitals are found without spin–orbit coupling, which would mix them, so the real states are combinations of them.", "The electrons with a U may settle in several states, and this is the lowest that a search found in this cell.", "The band gap is direct, at the zone-boundary point k = (0.5, 0, −0.5). Both edges of the gap belong to the majority spin. The conduction bands are as low at a point near k = (0.5, 0.3, 0), to within 0.01 eV. Here k is in the reciprocal axes of the conventional cell."]}, "run_times": {"relaxation_and_ground_state": ["The learned potential PET-OMat, first guess at the structure, which DFT may not use (22 atoms): 14 s on 4 vCPUs (AMD EPYC).", "r²SCAN+U single point, 39 runs (spin-polarised): from 49 s (22 atoms, 40 k-points, light settings) to 16 min (44 atoms, 72 k-points) on 16 vCPUs, summing to 1.8 h.", "r²SCAN+U single point, 11 runs (22 atoms, light settings): from 37 s (16 k-points) to 4.4 min (16 k-points, spin-polarised) on 4 vCPUs (Intel Xeon), summing to 33 min.", "r²SCAN+U search for the lowest filling of the orbitals, 4 runs (spin-polarised, light settings): from 80 s (22 atoms, 8 k-points) to 5.8 min (44 atoms, 4 k-points) on 4 vCPUs (Intel Xeon), summing to 14 min.", "r²SCAN+U relaxation, 14 runs: from 91 s (22 atoms, 60 k-points, 2 steps) to 46 min (44 atoms, 30 k-points, spin-polarised, 14 steps) on 16 vCPUs, summing to 3.2 h.", "r²SCAN+U single point with band energies, 3 runs (22 atoms, spin-polarised): from 2.3 min (40 k-points, bands at 18 k-points) to 8.2 min (120 k-points, bands at 146 k-points) on 16 vCPUs (Intel Xeon), summing to 16 min.", "r²SCAN+U+SOC single point with band energies (22 atoms, 40 k-points, bands at 18 k-points): 13 min on 16 vCPUs (Intel Xeon).", "Together these used 91 vCPU-hours."]}}